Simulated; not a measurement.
{"formula": "SbAsTeSe2", "space_group": "R3m", "property": "point defect", "of": {"defect": "Ge on As's site"}, "method": {"name": "r²SCAN+rVV10 supercell at one k-point, searched from several starting structures in PBEsol, corrected for its size, and set against HSE06's band edges", "program": "VASP 6.6.1, with our DFT code for the band edges and the permittivity, and pydefect 0.10.1 for the correction"}, "notes": ["Only the nearest neighbours are listed, so longer bonds may be left out.", "The remaining notes are on the crystal's structure and ground state.", "The ground state's two gaps alone don't show whether spin–orbit coupling has inverted the bands.", "Without spin–orbit coupling, a narrow gap in r²SCAN+rVV10 of a compound of Sb, Te, Hg or Tl can be too wide as well as too narrow.", "With spin–orbit coupling a gap in r²SCAN+rVV10 is usually too narrow, unless the bands are inverted, so it needn't be nearer the real one than the gap without."], "values": {"host_band_gap_eV": 0.48, "stable_charges": [0, -1], "transition_levels": [{"charges": "0/-1", "above_valence_band_eV": 0.0, "below_conduction_band_eV": 0.48, "kind": "shallow acceptor"}], "formation_energy_with_fermi_level_at_valence_band_top_eV": {"0": 0.45, "-1": 0.45}, "formation_energy_with_fermi_level_in_mid_gap_eV": 0.21, "growth_for_these_energies": {"favours_the_defect": "most", "chemical_potentials_from_elements_at_0_K_eV": {"Ge": -0.45, "As": 0.0}, "in_equilibrium_with": ["the phases into which the crystal would decompose, in its place", "elemental As", "solid As₂Se₃ from the Materials Project", "solid GeSe₂ from the Materials Project"]}}, "structure": {"cell": {"a": 3.994, "c": 29.117}, "sites": [["Sb", "3a", 0, 0, 0], ["As", "3a", 0, 0, 0.2115], ["Te", "3a", 0, 0, 0.8235], ["Se", "3a", 0, 0, 0.3875], ["Se", "3a", 0, 0, 0.6035]], "relaxed_in": "r²SCAN+rVV10", "starting_structure": "a calculated one, made by putting other elements into a structure from the Materials Project or the Crystallography Open Database and relaxing it with the learned potential PET-OMat"}, "ground_state": {"method": "r²SCAN+rVV10", "program": "our DFT code", "energy_above_hull_meV_per_atom": 6, "magnetic_order": "none"}, "notes_on_the_results": {"notes": ["Charges from +1 to −1 were calculated, in a supercell of 50 atoms whose images lie 10.6 Å apart. There, at one mean-value k-point, away from Γ, VASP relaxed eight defect structures with PBEsol, and then, with r²SCAN+rVV10, the best at each charge that the defect held. A relaxation stops, often at its first step in the second functional, once it is predicted to gain under 4 meV more in the first or 8 meV in the second, and that gain is counted. One that runs out of steps may have up to 50 meV left. The size correction (after Kumagai and Oba) uses a static permittivity of 20 to over 200 by axis, from our DFT code's perturbation theory with r²SCAN. That functional gives this crystal a direct gap of only 0.30 eV, so the permittivity is a rough one, from a coarse k-mesh that avoids the points of high symmetry.", "Aligned by the mean electrostatic potential, HSE06's valence-band top lies 0.11 eV below r²SCAN+rVV10's, and its conduction-band bottom 0.10 eV above r²SCAN+rVV10's, whose gap is 0.27 eV with the supercell's settings. These values leave out spin–orbit coupling, which narrows the ground state's gap by 0.13 eV. Unless it is said below, a deep level stays put while those edges move, so its depth changes by that edge's shift.", "The level (0/−1) is shallow: no deeper state of its hole was found by a search that began in PBEsol, and a hydrogen-like model with a calculated band mass of 0.25 free-electron masses binds it by under 0.01 eV.", "At a charge of −1, it has 3 Te at 2.88 Å and 3 Se at 2.87 to 2.90 Å, where As had 3 Te at 2.80 Å and 3 Se at 2.87 Å.", "These energies put the crystal 6 meV per atom above its competing phases of other formulas, which is within the functional's error, so it is taken as level with them, which narrows the chemical potentials' range or fixes them.", "With the Fermi level less than 0.03 eV below the conduction-band bottom its energy is below zero, so it would form until it had pushed the Fermi level back."], "on_the_method": {"known_error": "Twenty donors' levels were 0.15 eV from measured ones on average, but the seven deeper than 0.1 eV were 0.4 off and the worst 1.4; formation energies were 0.5 eV off for Schottky and Frenkel pairs, nearly all in halides, and a like calculation of neutral oxygen vacancies was 0.8 eV off."}}, "run_times": {"this_property": ["Our DFT code, r²SCAN single point, 2 runs (5 atoms): 6 s (100 k-points) and 8 s (392 k-points) on 4 vCPUs (AMD EPYC).", "Our DFT code, r²SCAN single point with band energies, 3 runs (5 atoms, 200 k-points): from 6 s (bands at 3 k-points) to 18 s (bands at 104 k-points) on 4 vCPUs (AMD EPYC), summing to 32 s.", "Our DFT code, HSE06 single point with band energies (5 atoms, 121 k-points, bands at 6 k-points): 71 s on 16 vCPUs (Intel Xeon).", "Our DFT code, r²SCAN single point with band energies (5 atoms, 169 k-points, bands at 4 k-points): 5 s on 4 vCPUs (AMD EPYC 9R45).", "Our DFT code, r²SCAN DFPT permittivity and Born charges with their ground state (5 atoms, 100 k-points): 3.9 min on 4 vCPUs (AMD EPYC 9R45).", "Our DFT code, r²SCAN DFPT Γ-point phonons with their ground state (5 atoms, 100 k-points): 17 min on 4 vCPUs (Intel Xeon Platinum 8375C).", "pydefect, finite-size charge corrections, 7 runs: 2 to 4 s each on 4 vCPUs (AMD EPYC), summing to 18 s.", "Its runs, timed or not, include those on the perfect crystal, and any on an element, but not those behind its hull of competing phases."]}}